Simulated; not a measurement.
{"formula": "PaBr4F", "space_group": "I4/m", "property": "spin–orbit splittings at the band edges", "method": {"name": "r²SCAN with spin–orbit coupling", "program": "dft", "known_error": "In our tests on 11 semiconductors with no atom heavier than tellurium, r²SCAN's split-off energies were typically 5% under the measured ones (in Carrier and Wei, arXiv:cond-mat/0403409), while its gaps are usually too narrow, and its spin splittings have had only one test against measurement (Sakano et al., arXiv:1205.3005)."}, "notes": ["The bands, and so the gap, were made self-consistent with spin–orbit coupling, with no atom moved.", "The crystal has an inversion, which with time reversal keeps every level twofold, so no band's spins are split.", "Coordinates of k are in the reciprocal axes of the conventional cell.", "The remaining notes are on the crystal's structure and ground state.", "Few compounds of Pa have been made, so a missing competing phase is likelier than usual.", "Where empty 5f levels set the gap, that in r²SCAN+rVV10 can be far narrower than a hybrid functional's, and we haven't tested it against measurement.", "With spin–orbit coupling a gap in r²SCAN+rVV10 is usually too narrow, so it needn't be nearer the real one than the gap without."], "values": {"r²SCAN_gap_without_the_coupling_eV": 2.0, "r²SCAN_gap_with_the_coupling_eV": 1.81, "valence_top_at": "near k = (0.04, 0.63, 0)", "conduction_bottom_at": "zone-boundary point k = (0.5, 0.5, 0.5)", "valence_spin_splitting_meV": 0, "valence_spin_splitting_coefficient_α_eV_Å": 0, "conduction_spin_splitting_meV": 0, "conduction_spin_splitting_coefficient_α_eV_Å": 0}, "structure": {"cell": {"a": 9.303, "c": 4.502}, "sites": [["Pa", "2a", 0, 0, 0], ["Br", "8h", 0.0756, 0.2753, 0], ["F", "2b", 0, 0, 0.5]], "relaxed_in": "r²SCAN+rVV10", "starting_structure": "a calculated one from the Alexandria database"}, "ground_state": {"method": "r²SCAN+rVV10", "program": "dft", "energy_above_hull_meV_per_atom": 15, "magnetic_order": "none"}, "notes_on_the_results": {"notes": ["Without the coupling, neither edge is a threefold level that lies clear of the other bands, so no split-off energy is given."]}, "run_times": {"this_property": ["r²SCAN single point, 2 runs (6 atoms): 4 s (45 k-points) and 12 s (192 k-points) on 4 vCPUs (AMD EPYC).", "r²SCAN single point with band energies, 3 runs (6 atoms, 45 k-points): from 6 s (bands at 30 k-points) to 10 s (bands at 62 k-points) on 4 vCPUs (Intel Xeon), summing to 23 s.", "r²SCAN+SOC single point with band energies (6 atoms, 45 k-points, with a search for the band edges over many further k-points): 10 s on 16 vCPUs (Intel Xeon).", "Together these used 5.3 vCPU-minutes."]}}